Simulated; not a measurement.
{"formula": "RbLiUBr6", "space_group": "P-31c", "property": "relaxed structure and formation energy", "method": {"name": "r²SCAN+U (U = 1 eV on uranium)", "program": "dft", "known_error": "On oxides and halides of Ce and uranium in our tests, it missed measured formation enthalpies by 0.04 eV per atom on average."}, "notes": ["A learned potential took the relaxation's first steps, and DFT finished it. No distortion of lower symmetry was looked for, except any that an order of spins or orbitals brings, so the crystal may be unstable against one.", "The values with spin–orbit coupling rest on a further run, with no atom moved and the spins started along c. All the others leave it out.", "The hull is built from a list of measured and predicted phases of these elements, in the same method. Most of those were relaxed by a learned potential and then loosely by DFT, which in a few left the potential's cell as it was.", "The energies of the metals with a U, and of O₂, F₂ and Cl₂, each have a shift that is fitted to measured formation enthalpies.", "The formation energy is relative to bcc Rb, bcc Li, uranium's fitted energy and solid Br₂.", "Our list of phases has no other structure of this formula, so none was compared.", "The moments on uranium are the spins alone, without the orbital moment, which opposes the spin and is usually as large or larger. The real moments on uranium, and their order, may be quite different, or they may vanish.", "Uranium has no stable isotope, so this crystal is radioactive.", "The formation energy isn't corrected for spin–orbit coupling.", "In our tests on UO₂, CeO₂ and CeF₃, the gap in r²SCAN+U was about 1 to 3 eV too narrow (against the measured gaps in Chen and Kaltsoyannis, J. Phys. Chem. C 126, 11426, 2022; Lukens et al., Chemical Science, 2023; and Itoh et al., Journal of Luminescence, 2009).", "With spin–orbit coupling a gap in r²SCAN+U is usually too narrow, so it needn't be nearer the real one than the gap without.", "r²SCAN+U can choose the wrong magnetic order, or give one to a crystal that really has none."], "caution": "Some of these results are doubtful; see the notes after them.", "values": {"formation_energy_eV_per_atom": -1.755, "energy_above_hull_meV_per_atom": 16, "band_gap_eV": 1.79, "gap_is_direct": false, "least_direct_gap_eV": 1.8, "density_g_per_cm3": 3.95, "volume_Å3_per_atom": 37.88, "magnetic_order": "ferromagnetic", "kind_of_order_is_decided_in_this_method": false, "net_moment_μB_per_formula_unit": 2.0, "band_gap_with_spin_orbit_eV": 1.43, "dimensions_of_bonding": 3, "is_polar": false, "nearest_neighbours_Å": {"Li–Br": 2.78, "U–Br": 2.8, "Rb–Br": 3.45}, "neighbours": {"Rb": "6 Br at 3.45 Å [RbBr₆ octahedron, angles 82 to 98°]", "Li": "6 Br at 2.78 Å [LiBr₆ octahedron, angles 85 to 96°]", "U": "6 Br at 2.80 Å [UBr₆ octahedron, angles 84 to 96°]", "Br": "1 Li at 2.78 Å, 1 U at 2.80 Å and 1 Rb at 3.45 Å"}, "lowest_mixture_of_other_formulas": [{"formula": "Li2UBr6", "space_group": "P-31c", "share_of_atoms": 0.5, "formation_energy_eV_per_atom": -1.682, "structure_is_from": "the Materials Project"}, {"formula": "Rb2UBr6", "space_group": "P2_1/c", "share_of_atoms": 0.5, "formation_energy_eV_per_atom": -1.859, "structure_is_from": "Alexandria"}], "energy_above_that_mixture_meV_per_atom": 16}, "structure": {"cell": {"a": 7.144, "c": 15.426}, "sites": [["Rb", "2b", 0, 0, 0], ["Li", "2c", "1/3", "2/3", 0.25], ["U", "2d", "2/3", "1/3", 0.25], ["Br", "12i", -0.0017, 0.3658, 0.6453]], "relaxed_in": "r²SCAN+U (U = 1 eV on uranium)", "before_relaxation": {"source": "a calculated one from the Alexandria database", "space_group": "P-31c", "cell": {"a": 7.234, "c": 15.478}, "sites": [["Rb", "2b", 0, 0, 0], ["Li", "2c", "1/3", "2/3", 0.25], ["U", "2d", "2/3", "1/3", 0.25], ["Br", "12i", 0.001, 0.3716, 0.6456]]}}, "notes_on_the_results": {"notes": ["Through its 6 Br, Li shares edges with 3 U. Through its 6 Br, U shares edges with 3 Li. That count leaves out Rb.", "The magnetic order is undecided, since the lowest states are too close to rank with confidence. The spins lie 7.1 Å or more apart and hardly couple, so they would be paramagnetic at all but the lowest temperatures.", "Occupations of the f shells' natural orbitals, out of 1 for each spin, with U = 1 eV on uranium: U, majority 1.00 × 2, 0.15 × 2, 0.07, 0.04 × 2 and minority 0.09 × 2, 0.08, 0.04 × 2, 0.02, 0.00. These 5f orbitals are found without spin–orbit coupling, which would mix them, so the real states are combinations of them.", "The electrons with a U may settle in several states, and this is the lowest that a search found in this cell.", "The band gap is indirect, from a point near k = (0.67, −0.33, 0.22) to M. Both edges of the gap belong to the majority spin. The least direct gap within one spin lies at M. Here k is in the reciprocal axes of the conventional cell."]}, "run_times": {"relaxation_and_ground_state": ["The learned potential PET-OMat, first guess at the structure, which DFT may not use (18 atoms): 6 s on 4 vCPUs (AMD EPYC).", "r²SCAN+U single point, 7 runs (18 atoms): from 30 s (32 k-points, light settings) to 91 s (32 k-points, spin-polarised) on 4 vCPUs (Intel Xeon), summing to 7.4 min.", "r²SCAN+U single point, 4 runs (36 atoms, 16 k-points, spin-polarised, light settings): 21 to 86 s each on 16 vCPUs, summing to 3.8 min.", "r²SCAN+U search for the lowest filling of the orbitals, 2 runs (18 atoms, 4 k-points, spin-polarised, light settings): 20 to 25 s each on 4 vCPUs (Intel Xeon).", "r²SCAN+U relaxation, 3 runs (18 atoms, spin-polarised): from 37 s to 62 s (both of those: 75 k-points, 2 steps) on 16 vCPUs, summing to 2.6 min.", "r²SCAN+U single point with band energies, 3 runs (18 atoms, spin-polarised): from 16 s (75 k-points, bands at 14 k-points) to 71 s (75 k-points, bands at 31 k-points) on 16 vCPUs, summing to 2.1 min.", "r²SCAN+U+SOC single point with band energies, 2 runs (18 atoms, 12 k-points): 3.3 min (bands at 12 k-points) and 11 min (with a search for the band edges over many further k-points) on 16 vCPUs (Intel Xeon).", "Together these used 6.5 vCPU-hours."]}}